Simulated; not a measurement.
{"formula": "Hg3AsS4Br", "space_group": "P6_3mc", "property": "an insulator's optical gap, which is its quasiparticle gap less the exciton's binding", "method": {"name": "G₀W₀ with the Wannier–Mott model, starting from the crystal as relaxed in r²SCAN", "program": "dft", "as_run": ["Optical gap by G₀W₀, with the Wannier–Mott model in place of the Bethe–Salpeter equation, in the DFT code, from r²SCAN's states on its structure from r²SCAN. Spin–orbit coupling, phonons and the ions' screening are left out."], "by_quantity": ["optical gap: G₀W₀ and the Wannier–Mott model, for the lowest exciton, which may be dark or indirect; estimated for the indirect exciton, with the direct one at 2.81 eV, and with the binding by the Wannier–Mott model"], "in_general": "The lowest singlet exciton's binding energy is taken off G₀W₀'s gap from r²SCAN, which copper can make 1 eV too low. Spin–orbit coupling, phonons and the ions' screening are left out. The result missed 45 measured optical gaps above 3 eV by 0.4 eV on average, against HSE06's 0.8. It was 0.3 eV too high in d⁰ and f⁰ oxides under 5 eV, probably partly because our basis is incomplete, and averaged 0.3 too low above 5 eV. The DFT code calculates the quasiparticle levels and solves the equation. Our own scripts extrapolate both in k-points and basis, subtract the binding from the gap, and use the Wannier–Mott formula for an exciton that is too wide.", "caveats": ["No parameter was fitted to measurement, but r²SCAN is G₀W₀'s usual start here because it came nearest to measured gaps in tests, which may have included this crystal."]}, "notes": ["Optical gap by G₀W₀, with the Wannier–Mott model in place of the Bethe–Salpeter equation, in the DFT code, from r²SCAN's states on its structure from r²SCAN. Spin–orbit coupling, phonons and the ions' screening are left out."], "caution": "Some of these results are doubtful; see the notes after them.", "values": {"optical_gap_by_G₀W₀_and_the_Wannier–Mott_model_in_eV": "2.55 (estimated for the indirect exciton, with the direct one at 2.81 eV, and with the binding by the Wannier–Mott model)", "energy_of_the_lowest_direct_exciton_by_G₀W₀_and_the_Wannier–Mott_model_in_eV": 2.81, "excess_of_the_least_direct_gap_over_the_band_gap_by_G₀W₀_before_the_exciton_in_eV": 0.26, "binding_energy_of_the_exciton_that_the_optical_gap_counts_in_eV": "0.1 (by the Wannier–Mott model)", "band_gap_by_G₀W₀_before_the_exciton_in_eV": 2.65, "is_found_to_have_a_dark_or_weak_lowest_exciton_with_no_bright_line_within_0.4_eV_(counted_as_no_if_its_brightness_isn't_calculated)": false}, "structure": {"cell": {"a": 7.505, "c": 9.626}, "sites": [["Hg", "6c", 0.496, 0.504, 0], ["As", "2a", 0, 0, 0.0128], ["S", "2b", "1/3", "2/3", 0.1328], ["S", "6c", 0.1492, 0.8508, 0.3874], ["Br", "2b", "1/3", "2/3", 0.7174]], "relaxed_in": "r²SCAN", "starting_structure": "a measured one from the Crystallography Open Database"}, "notes_on_the_results": {"notes": ["Band gap by G₀W₀: 2.65 eV, indirect, from M to Γ. The least direct gap is 2.91 eV, at Γ.", "The exciton is too wide for the equation's k-meshes, so its binding there isn't settled. The Wannier–Mott model stands in, with r²SCAN's masses and an electronic permittivity of 6.57 by perturbation theory. It gives a binding energy of 0.10 eV. The exciton's brightness isn't calculated.", "Optical gap: 2.55 eV, with a numerical error of about 0.08 eV. That is an estimate of the indirect exciton's energy. Only the direct exciton is calculated, which lies at 2.81 eV, and the indirect one is taken to be bound as strongly. Light makes an indirect exciton only with a phonon, so absorption begins weakly.", "Spin–orbit coupling changes r²SCAN's gap by under 0.02 eV, which isn't included."], "on_the_method": {"caveats": ["The exciton is too wide for the equation's k-meshes, so its binding there isn't settled. The Wannier–Mott model stands in, with r²SCAN's masses and an electronic permittivity of 6.57 by perturbation theory. It gives a binding energy of 0.10 eV.", "Optical gap: 2.55 eV, with a numerical error of about 0.08 eV. That is an estimate of the indirect exciton's energy."], "uncertainty_of_the_calculation": {"optical gap": "0.08 eV"}}}, "run_times": {"this_calculation": ["G₀W₀@r²SCAN quasiparticle energies with their ground state, 3 runs (18 atoms): from 18 s (1 k-point, 1,172 bands, 100 eV screening cutoff) to 62 s (2×2×2 k-mesh, 1,172 bands, 100 eV screening cutoff) on 4 vCPUs (AMD EPYC), summing to 1.8 min.", "G₀W₀@r²SCAN quasiparticle energies with their ground state, 2 runs (18 atoms): 13 s (1 k-point, 2,376 bands, 165 eV screening cutoff) and 84 s (18 k-points, 1,172 bands, 100 eV screening cutoff) on 16 vCPUs (AMD EPYC).", "G₀W₀@r²SCAN quasiparticle energies with their ground state (18 atoms, 1 k-point, 4,586 bands, 260 eV screening cutoff): 50 s on 60 vCPUs (AMD EPYC).", "r²SCAN single point with band energies, 3 runs (18 atoms): from 15 s (3×3×3 k-mesh, bands at 4 k-points) to 36 s (100 k-points, bands at 8 k-points) on 4 vCPUs (AMD EPYC), summing to 81 s.", "r²SCAN single point with band energies (18 atoms, 100 k-points, bands at 53 k-points): 50 s on 16 vCPUs (Intel Xeon).", "r²SCAN DFPT permittivity and Born charges with their ground state (18 atoms, 4×4×4 k-mesh, 384-point k-mesh for the field's response in a reduced basis): 9.4 min on 16 vCPUs (AMD EPYC).", "BSE@r²SCAN singlet and triplet excitons with their ground state and RPA screening, 4 runs (18 atoms, 13 valence and 4 conduction bands, 377 empty bands in the screening, 50 eV screening cutoff): from 52 s (18 k-points) to 9.4 min (108 k-points) on 16 vCPUs, summing to 13 min.", "r²SCAN+SOC single point with band energies (18 atoms, 3×3×3 k-mesh, with a search for the band edges over many further k-points): 83 s on 16 vCPUs (Intel Xeon).", "Together these used 8.2 vCPU-hours."]}}